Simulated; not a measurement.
{"formula": "Sc2HfS4", "space_group": "Cmmm", "property": "electric field gradients and quadrupole couplings", "method": {"name": "r²SCAN", "program": "dft", "known_error": "In our tests on 74 crystals, 83 quadrupole couplings of various elements lay typically 10% from the measured ones, and within 25% four times in five, though small ones can be far off."}, "notes": ["The gradients are for atoms at rest. Vzz is the tensor's principal value of largest size. A coupling is the size of eQVzz/h, for the isotope's tabulated quadrupole moment Q (Stone, IAEA, INDC(NDS)-0833, 2021). A site's number counts its element's sites in the structure's order.", "Spin–orbit coupling is left out, which can move the gradients at and beside Hf. In our tests it moved some heavy elements' by next to nothing, and Bi's in Bi₂Se₃ by over half."], "caution": "Some of these results are doubtful; see the notes after them.", "structure": {"cell": {"a": 7.399, "b": 10.268, "c": 3.636}, "sites": [["Sc", "4e", 0.25, 0.25, 0], ["Hf", "2c", 0.5, 0, 0.5], ["S", "4g", 0.2552, 0, 0], ["S", "4j", 0, 0.2477, 0.5]], "relaxed_in": "r²SCAN", "starting_structure": "a calculated one from the Alexandria database"}, "values": {"sites": {"Sc": {"Vzz_1e21_V_per_m2": -0.92, "asymmetry": 0.36, "Vzz_axis": "at 24° to its shortest bond (to S)", "isotope": "45Sc", "quadrupole_coupling_size_MHz": 4.89, "highest_NQR_line_MHz": 1.03}, "Hf": {"Vzz_1e21_V_per_m2": -3.54, "asymmetry": 0.29, "isotope": "177Hf", "quadrupole_coupling_size_MHz": 289, "highest_NQR_line_MHz": 61.3}, "S1": {"Vzz_1e21_V_per_m2": -0.45, "asymmetry": 0.95, "isotope": "33S", "quadrupole_coupling_size_MHz": 0.751, "highest_NQR_line_MHz": 0.429}, "S2": {"Vzz_1e21_V_per_m2": -0.63, "asymmetry": 0.28, "isotope": "33S", "quadrupole_coupling_size_MHz": 1.07, "highest_NQR_line_MHz": 0.54}}}, "ground_state": {"method": "r²SCAN", "program": "dft", "energy_above_hull_meV_per_atom": 10, "magnetic_order": "none"}, "notes_on_the_results": {"notes": ["At Hf, S1 and S2, a coarser mesh of k-points may change the gradient by up to a quarter, or by 0.04 × 10²¹ V/m² where it is small.", "Where the asymmetry is near 1, Vzz's sign and axis say little."]}, "run_times": {"this_property": ["r²SCAN single point with electric field gradients, 2 runs (7 atoms): 7 s (1,400 k-points) and 16 s (2,880 k-points) on 16 vCPUs (AMD EPYC)."]}}